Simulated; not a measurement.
{"formula": "MgZn11Al", "space_group": "C2/m", "property": "optical response and colour of a metal", "method": {"name": "r²SCAN", "program": "dft", "known_error": "In our tests on 21 metals, its reflectance near 633 nm missed the measured one by 4 percentage points in the median, but by 19 to 28 in copper, TiN and AuAl₂, and in an earlier test by 38 in VN."}, "notes": ["The spectrum is that of independent particles, without local fields or spin–orbit coupling. The free electrons' damping isn't calculated, but taken as 0.1 eV. The transitions between bands are smeared by 0.1 eV, and their lifetimes, which would smooth peaks and dips, are left out.", "A reflectance is a flat surface's at normal incidence, and the colour is that of its mirror reflection in daylight. They and ε are means over polarisations. The film is free-standing and has that mean ε, and the sunlight is AM1.5G. The sphere is far smaller than the wavelength, and a value for a range is a mean over photon energy.", "The lowest plasmon is taken as the first energy at which ε₁ rises through zero with an ε₂ under 2, or under 5 if that zero is sharp. The strongest peak of energy loss can lie far higher. Over 8 eV ε₁ often grazes zero, so the plasmon can be many eV wide, and another zero could have counted. Its energy hasn't been tested against measurement."], "structure": {"cell": {"a": 5.197, "b": 12.272, "c": 6.727, "beta": 112.95}, "sites": [["Mg", "2a", 0, 0, 0], ["Zn", "2c", 0, 0, 0.5], ["Zn", "4e", 0.25, 0.25, 0], ["Zn", "8j", 0.111, 0.39, 0.2171], ["Zn", "8j", 0.1751, 0.1765, 0.3502], ["Al", "2d", 0, 0.5, 0.5]], "relaxed_in": "r²SCAN", "starting_structure": "a calculated one from the Alexandria database"}, "values": {"unscreened_plasma_energy_of_free_electrons_eV": 6.53, "least_unscreened_plasma_energy_over_polarisations_eV": 6.11, "polarisation_of_plasmon_and_onset": "in the direction in which the crystal conducts best", "lowest_plasmon_eV": 12.23, "interband_onset_eV": null, "reflectance_percent": {"450 nm": 82, "550 nm": 81, "633 nm": 81, "650 nm": 81}, "permittivity_at_633_nm": {"ε1": -35, "ε2": 33}, "interband_ε2": {"0.5 eV": 165, "0.75 eV": 129, "1 eV": 88, "1.25 eV": 66, "1.5 eV": 53, "2 eV": 31, "3 eV": 11, "5 eV": 2.0}, "plasmonic_quality_−ε1/ε2_at_633_nm": 1.1, "colour_CIELAB": {"L*": 92, "a*": 0, "b*": 0, "C*": 0}, "sunlight_absorbed_by_an_opaque_piece_percent": 18, "daylight_through_a_10_nm_film_percent": 10, "width_of_hyperbolic_range_eV": 0.0, "absorption_of_a_small_sphere_in_water_um2_per_um3": {"400 to 700 nm": 5.7, "700 to 1350 nm": 1.7}, "mean_interband_ε2_from_800_to_2500_nm": 96}, "ground_state": {"method": "r²SCAN", "program": "dft", "energy_above_hull_meV_per_atom": 50, "magnetic_order": "none"}, "notes_on_the_results": {"notes": ["The free electrons' plasma energy is 6.53 eV (7.3 along a, 6.1 perpendicular to the ab plane and 6.1 along b). The plasmon is given for light polarised in the direction in which the crystal conducts best. With the transitions between bands, the lowest plasmon lies at 12.23 eV, where that polarisation's ε₁ rises through zero and ε₂, with the free electrons' part, is 0.65.", "For light polarised in the direction in which the crystal conducts best, the ε₂ of the transitions between bands is already over 1 at 0.3 eV, the lowest energy that is looked at, so no onset is given. A clear window, in which it stays under 1 just above the plasmon, is looked for only where the plasmon lies under 5 eV.", "At 633 nm, depending on the polarisation, the reflectance runs from 79 to 84%, a contrast of 5 points.", "The absorption of a small sphere of it in water has no strong, clear peak between 0.5 and 5 eV, but rises to 67 μm² per μm³ by 5 eV. The sphere's plasmon needs ε₁ near −3.5 and a small ε₂."]}, "run_times": {"this_property": ["r²SCAN single point with independent-particle optics (13 atoms, 375 k-points, 136 bands, k·p interpolation between the k-points): 64 s on 16 vCPUs (AMD EPYC)."]}}